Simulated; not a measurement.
{"formula": "FeSb2", "space_group": "Pnnm", "property": "Raman spectrum", "method": {"name": "harmonic modes at Γ, from force constants by displacements in r²SCAN", "program": "The DFT code, with our own scripts for the modes and their symmetries", "known_error": "In our tests on 8 metals, half of 23 measured Raman lines were met within 2.1%, but three were 13 to 15% off."}, "notes": ["The lines' areas aren't calculated.", "The magnetic order has less symmetry than the atoms, and the modes are averaged over its domains, so any splitting that it causes is left out.", "Scattering by magnons is left out.", "The k-points can move a metal's low modes far: in our tests a denser mesh raised one by half in one metal, and made a large imaginary one real in another.", "The values leave out spin–orbit coupling.", "The remaining notes are on the crystal's structure and ground state.", "r²SCAN puts the magnetic metals Cr, Fe and Co too low in energy beside many of their compounds, so one that has been made can seem unstable, most of all where that element is among its competing phases.", "r²SCAN can give a metal moments that are too large, or that the real one lacks, and can choose the wrong order."], "caution": "Some of these results are doubtful; see the notes after them.", "values": {"lines_allowed_by_symmetry": 6, "strongest_line_cm-1": null, "strongest_line_percent_of_area": null, "strongest_line_efficiency_1e-9_per_cm_per_sr": null, "total_efficiency_1e-9_per_cm_per_sr": null, "lines": [{"frequency_cm-1": 97, "symmetry": "B2g", "kinetic_energy_and_motion": "Sb 100%"}, {"frequency_cm-1": 101, "symmetry": "B3g", "kinetic_energy_and_motion": "Sb 100%"}, {"frequency_cm-1": 148, "symmetry": "Ag", "kinetic_energy_and_motion": "Sb 100%"}, {"frequency_cm-1": 155, "symmetry": "Ag", "kinetic_energy_and_motion": "Sb 100%"}, {"frequency_cm-1": 157, "symmetry": "B1g", "kinetic_energy_and_motion": "Sb 100%"}, {"frequency_cm-1": 170, "symmetry": "B1g", "kinetic_energy_and_motion": "Sb 100%"}], "optical_modes_by_where_symmetry_allows_them": {"Raman": "2Ag + 2B1g + B2g + B3g", "infrared": "B1u + 3B2u + 3B3u", "neither Raman nor infrared": "2Au"}}, "structure": {"cell": {"a": 5.68, "b": 6.536, "c": 3.415}, "sites": [["Fe", "2a", 0, 0, 0], ["Sb", "4g", 0.1966, 0.3583, 0]], "relaxed_in": "r²SCAN", "starting_structure": "a measured one from the Crystallography Open Database"}, "measured": ["The measured highest infrared-active phonon that isn't an LO mode is 277 cm⁻¹, at 5 K, by infrared reflectance, on a single crystal (Homes et al., arXiv:1808.04786, 2018).", "A measured frequency includes anharmonicity, which a harmonic one leaves out, and a mode that the measurement doesn't see can lie higher."], "ground_state": {"method": "r²SCAN", "program": "dft", "energy_above_hull_meV_per_atom": 74, "magnetic_order": "ferrimagnetic"}, "notes_on_the_results": {"notes": ["In r²SCAN the crystal has no gap, so any laser would be in resonance.", "A separate calculation of its harmonic spectrum, by frozen waves, found no imaginary mode at its own wavevectors.", "The remaining notes are on the crystal's structure and ground state.", "Its cell's c ends 7% longer than in the measured structure from which it began, which is beyond the usual error.", "In its magnetic order, a distortion strains the crystal by up to 0.4% and shifts atoms by up to 0.04 Å, which is averaged out in the structure that is given."]}, "run_times": {"this_property": ["r²SCAN finite-difference Γ-point phonons with their ground state (6 atoms, 672 k-points, spin-polarised): 9.2 min on 16 vCPUs (AMD EPYC)."]}}